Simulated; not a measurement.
{"formula": "Pd8Pt2Te", "space_group": "C2/m", "property": "electric field gradients and quadrupole couplings", "method": {"name": "r²SCAN", "program": "our DFT code", "known_error": "These runs use's own PAW data, which differ from the ground state's."}, "notes": ["The gradients are for atoms at rest. Vzz is the tensor's principal value of largest size. A coupling is the size of eQVzz/h, for the isotope's tabulated quadrupole moment Q (Stone, IAEA, INDC(NDS)-0833, 2021). A site's number counts its element's sites in the structure's order.", "Spin–orbit coupling is left out, which can move the gradients at and beside Pt and Te. In our tests it moved some heavy elements' by next to nothing, and Bi's in Bi₂Se₃ by over half.", "We haven't compared a gradient at Pt with measurement, so the known error doesn't cover it."], "caution": "Some of these results are doubtful; see the notes after them.", "structure": {"cell": {"a": 14.297, "b": 3.991, "c": 6.15, "beta": 103.86}, "sites": [["Pd", "4i", 0.0914, 0, 0.4557], ["Pd", "4i", 0.1831, 0, 0.9066], ["Pd", "4i", 0.3616, 0, 0.8159], ["Pd", "4i", 0.4538, 0, 0.2732], ["Pt", "4i", 0.2726, 0, 0.3661], ["Te", "2a", 0, 0, 0]], "relaxed_in": "r²SCAN", "starting_structure": "a calculated one from the Alexandria database"}, "values": {"sites": {"Pd1": {"Vzz_1e21_V_per_m2": 4.14, "asymmetry": 0.64, "isotope": "105Pd", "quadrupole_coupling_size_MHz": 66.0, "highest_NQR_line_MHz": 18.5}, "Pd2": {"Vzz_1e21_V_per_m2": 4.11, "asymmetry": 0.1, "isotope": "105Pd", "quadrupole_coupling_size_MHz": 65.5, "highest_NQR_line_MHz": 19.6}, "Pd3": {"Vzz_1e21_V_per_m2": -4.06, "asymmetry": 0.3, "isotope": "105Pd", "quadrupole_coupling_size_MHz": 64.7, "highest_NQR_line_MHz": 19.1}, "Pd4": {"Vzz_1e21_V_per_m2": -4.5, "asymmetry": 0.3, "isotope": "105Pd", "quadrupole_coupling_size_MHz": 71.9, "highest_NQR_line_MHz": 21.2}, "Pt": {"Vzz_1e21_V_per_m2": -6.33, "asymmetry": 0.1, "Vzz_axis": "at 44° to its shortest bond (to Pd)"}, "Te": {"Vzz_1e21_V_per_m2": 1.51, "asymmetry": 0.58}}}, "ground_state": {"method": "r²SCAN", "program": "our DFT code", "energy_above_hull_meV_per_atom": 22, "magnetic_order": "none"}, "notes_on_the_results": {"notes": ["By Löwdin's projections in our DFT code, Pt's d orbitals hold 9.00 electrons, and dxy + dx²−y² − (dxz + dyz)/2 − dz² is −0.12, with z along the axis of Vzz. These counts move charge from anions to cations, so they compare only between sites with like neighbours, and to about 0.03 electron. A positive imbalance makes Vzz more positive, but uneven p orbitals, which aren't counted, often outweigh it.", "The gradient at Pd1, Pd2, Pd3, Pd4 and Pt is what is left of large parts that cancel. In our repeats of gradients over 0.3 × 10²¹ V/m² that passed our other checks, our DFT code's and VASP's sizes differed by over a quarter at 3 of 36 sites of Pd.", "At Pd1, Pd2, Pd3, Pd4 and Te, a coarser mesh of k-points may change the gradient by up to a quarter, or by 0.04 × 10²¹ V/m² where it is small."]}, "run_times": {"this_property": ["Our DFT code, r²SCAN single point with electric field gradients (11 atoms, 1,280 k-points): 70 s on 16 vCPUs (Intel Xeon).", "Our DFT code, r²SCAN single point with electric field gradients on a coarser k-mesh as a check (11 atoms, 600 k-points): 63 s on 4 vCPUs (Intel Xeon).", "Our DFT code, r²SCAN single point (11 atoms, 600 k-points): 28 s on 16 vCPUs (AMD EPYC).", "Together these used 30 vCPU-minutes."]}}